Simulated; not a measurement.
{"formula": "Ca5SeS4", "space_group": "C2/m", "property": "lattice thermal conductivity", "of": {"temperature_K": 300}, "method": {"name": "the phonons' Boltzmann equation with three-phonon, four-phonon and isotope scattering, and wave-like tunnelling between branches, on forces from r²SCAN", "program": "The DFT code, phono3py 4.13 and FourPhonon 1.3, with our own scripts for the force constants", "known_error": "In our test of r²SCAN near 300 K on 44 crystals that are bonded in three dimensions, it lay typically 13% above single crystals' measured values and 50% above polycrystals', and one in ten was off by a factor of 2."}, "notes": ["Se and S are ordered here on sites with like surroundings, over which a real sample may mix them at random. The conductivity is the ordered model's. Scattering by disorder is left out, so the disordered alloy's may be several times lower, above all where it mixes unlike masses.", "The conductivity is a mean over directions, for the perfect lattice as it is at 0 K, whether or not that survives to this temperature.", "The force constants were fitted to the forces in 142 randomly displaced supercells, with Born charges found by perturbation theory with r²SCAN.", "The strongest bonds set the cubic forces' share, which says little of a loosely held atom.", "The carriers' medians are weighted by the heat that each mode carries, and that of the free path needn't be the product of the other two. These medians follow whichever modes still carry the heat, so more scattering can raise them.", "Branches are counted from the lowest at each wavevector.", "The phonons' mesh has 1,050 wavevectors, and a listed mode's share of the heat is that of all its equivalent wavevectors together. The modes nearest Γ also stand for the longer waves that the mesh misses, so their shares, and those of the lowest frequencies, depend on the mesh.", "Tunnelling between branches is in the conductivity, and is left out of the shares of the heat and of the medians.", "An element's sites are numbered in the order in which the structure lists them.", "Wavevectors q are in the reciprocal axes of the conventional cell.", "The remaining notes are on the crystal's structure and ground state.", "The gap in r²SCAN is typically 20 to 30% too narrow, by our tests."], "structure": {"cell": {"a": 13.471, "b": 4.06, "c": 9.952, "beta": 119.5}, "sites": [["Ca", "2a", 0, 0, 0], ["Ca", "4i", 0.2022, 0, 0.805], ["Ca", "4i", 0.3968, 0, 0.6038], ["Se", "2c", 0, 0, 0.5], ["S", "4i", 0.2004, 0, 0.298], ["S", "4i", 0.4006, 0, 0.0993]], "relaxed_in": "r²SCAN", "starting_structure": "a calculated one from the Alexandria database"}, "values": {"conductivity_W_per_m_K": 9.9, "conductivity_by_axis_W_per_m_K": {"a": 9.3, "b": 12, "c": 9.2}, "principal_conductivities_W_per_m_K": [7.8, 9.7, 12], "isotopically_pure_conductivity_W_per_m_K": 10, "conductivity_in_100_nm_grains_W_per_m_K": 6.3, "conductivity_by_axis_within_one_100_nm_grain_W_per_m_K": {"a": 5.9, "b": 7.7, "c": 5.6}, "frequency_below_which_heat_is_carried_in_100_nm_grains_cm-1": {"50%": 111, "90%": 216}, "percent_of_heat_by_the_lowest_three_branches_in_100_nm_grains": 47, "lattice_thermal_diffusivity_mm2_per_s": 6.1, "isochoric_heat_capacity_MJ_per_m3_K": 1.62, "heat_carriers": {"median_free_path_nm": 35, "median_speed_km_per_s": 3.0, "median_lifetime_ps": 11, "percent_of_heat_capacity_that_carries_half_the_heat": 2.3}, "frequency_below_which_heat_is_carried_cm-1": {"50%": 82, "90%": 191}, "percent_of_heat_by_frequency_cm-1": {"0 to 25": 7, "25 to 50": 23, "50 to 75": 16, "75 to 100": 14, "100 to 125": 12, "125 to 150": 10, "150 to 175": 6, "175 to 200": 4, "200 to 225": 3, "225 to 250": 1, "over 250": 5}, "percent_of_heat_by_branch": {"1": 34, "2": 16, "3": 13, "4": 5, "5": 4, "6": 3, "7 to 30": 25}, "modes_that_carry_the_most_heat": [{"branch": 1, "at": "q = (0, 1/15, 0)", "equivalent_wavevectors": 2, "frequency_cm-1": 19, "speed_km_per_s": 3.4, "lifetime_ps": 440, "percent_of_heat": 3.5}, {"branch": 2, "at": "q = (1/5, 1/15, −1/7)", "equivalent_wavevectors": 4, "frequency_cm-1": 27, "speed_km_per_s": 3.4, "lifetime_ps": 260, "percent_of_heat": 3.1}, {"branch": 1, "at": "q = (1/5, 1/15, −1/7)", "equivalent_wavevectors": 4, "frequency_cm-1": 27, "speed_km_per_s": 3.3, "lifetime_ps": 240, "percent_of_heat": 2.9}, {"branch": 1, "at": "q = (1/5, 0, −1/7)", "equivalent_wavevectors": 2, "frequency_cm-1": 20, "speed_km_per_s": 3.5, "lifetime_ps": 300, "percent_of_heat": 2.3}, {"branch": 1, "at": "q = (1/5, 2/15, −1/7)", "equivalent_wavevectors": 4, "frequency_cm-1": 41, "speed_km_per_s": 3.2, "lifetime_ps": 120, "percent_of_heat": 1.0}, {"branch": 1, "at": "q = (0, 1/15, 2/7)", "equivalent_wavevectors": 4, "frequency_cm-1": 42, "speed_km_per_s": 3.3, "lifetime_ps": 94, "percent_of_heat": 0.9}, {"branch": 3, "at": "q = (0, 1/15, 1/7)", "equivalent_wavevectors": 4, "frequency_cm-1": 47, "speed_km_per_s": 6.0, "lifetime_ps": 23, "percent_of_heat": 0.9}, {"branch": 3, "at": "q = (0, 1/15, 0)", "equivalent_wavevectors": 2, "frequency_cm-1": 34, "speed_km_per_s": 6.1, "lifetime_ps": 33, "percent_of_heat": 0.8}], "heat_capacity_weighted_anharmonic_linewidth_percent_of_frequency": 0.72, "cubic_forces_at_classical_thermal_displacements_percent_of_harmonic": 17, "four_phonon_percent_of_heat_carrying_phonons_scattering": 10, "tunnelling_percent_of_conductivity": 3}, "ground_state": {"method": "r²SCAN", "program": "dft", "energy_above_hull_meV_per_atom": 6, "magnetic_order": "none"}, "notes_on_the_results": {"notes": ["The direction of the lowest principal value lies 29° from the normal to a and b.", "The conductivity would be 17% higher without four-phonon scattering, and 1% lower in the relaxation-time approximation.", "Our own correction for the longest sound waves, which phono3py's mesh samples poorly, gives 8% of the conductivity.", "The grains' walls are taken to scatter every phonon. The conductivity in grains includes 0.27 W/(m K) of tunnelling, which was calculated again with the walls' scattering added to the modes' widths. The values by axis within one grain include tunnelling.", "By the fitted force constants, the lowest optical mode at Γ is 105 cm⁻¹, moving the atoms mostly along b, with 43% of its kinetic energy on Se, 41% on Ca (16% on Ca1 and 13% on Ca2) and 16% on S (16% on S2); and the lowest mode of the waves that double the cell, at q = (0, 0, 1/2), is 62 cm⁻¹, moving the atoms mostly along b, with 42% of its kinetic energy on Se, 41% on Ca (32% on Ca3) and 17% on S (15% on S1). A mode can be low because its atoms are heavy, so these shares needn't show which atom is held most loosely.", "A separate calculation of its harmonic spectrum, by frozen waves, found no imaginary mode at its own wavevectors."]}, "run_times": {"this_property": ["Drawing of randomly displaced supercells: 2 s on 4 vCPUs (AMD EPYC).", "r²SCAN single point, 94 runs: from 6 s (50 atoms, 6 k-points) to 27 s (50 atoms, 24 k-points) on 16 vCPUs (AMD EPYC), summing to 17 min.", "r²SCAN single point, 52 runs: from 12 s (30 atoms, 2×2×2 k-mesh) to 25 s (40 atoms, 6 k-points) on 4 vCPUs (AMD EPYC), summing to 17 min.", "r²SCAN DFPT permittivity and Born charges with their ground state (10 atoms, 48 k-points, further k-points of its own for the field's response): 15 s on 16 vCPUs (AMD EPYC).", "phono3py and FourPhonon, phonon Boltzmann transport with three-phonon scattering and randomly sampled four-phonon processes, after a fit of force constants to given forces (10 atoms, 1,050 three-phonon q-points): 5.5 min on 16 vCPUs (AMD EPYC).", "Together these used 7.2 vCPU-hours."]}}